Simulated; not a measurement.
{"material": "Zr₅Si₃ on GaAs(001)", "family": "semiconductors under one contact", "design": {"semiconductor": "GaAs", "face": "(001)", "contact": "Zr5Si3"}, "name": "Zr₅Si₃ on GaAs(001)", "semiconductor": "GaAs", "semiconductor_face": "(001)", "contact": "Zr5Si3", "contact_structure": "Mn₅Si₃ type", "contact_space_group": "P6_3/mcm", "spin": "none, so any magnetic order is left out", "terminating_element": null, "segregated_element": null, "method": "Periodic cells of alternating semiconductor and contact, each with two interfaces and its own orientation of the contact, which takes the strain. The learned potential PET-MAD chose each cell's endings and arrangement. Our DFT code then relaxed all but the semiconductor's middle in r²SCAN (PAW, 480 eV). A barrier joins r²SCAN's Fermi level to the bulk's HSE06 band edges through the electrostatic potential in that middle, with spin–orbit coupling in the valence edge. It and the interface energy are means of the cell's two interfaces. The interface energy is against the bulk semiconductor and the strained contact, whose strain energy is the learned potential's, at the chemical potentials given, which are in the middle of any range that is left free, and against the pure element for any added atoms. That with no reservoir has each cell at the potentials that favour it least, of those that the two crystals allow. A relaxation has settled once its forces are under 0.12 eV/Å and the next step promises under 0.03 eV, or once they are under 0.35 eV/Å and two steps have gained under 0.03 eV.", "check_against_measurements": {"summary": "The calculated electron barriers were compared with 84 published values, for cleanly laid metals and a few silicides on 16 semiconductors, and their difference between two semiconductors under one contact was 0.42 eV off (root mean square), or 0.38 eV without two partly finished cases. Diamond, SiC, GaN and ZnO were then set aside, as their barriers had been 0.6 to 1.2 eV off in separate checks of changing the contact, and on the other eleven it was 0.30 eV off, against 0.58 eV for predicting none, with barriers that were 0.16 eV too low on average, and nearly 0.4 eV on ZnS, ZnTe and CdTe. The difference between two contacts on one III–V crystal was worse than predicting none, and so was that between two nitrides or other such compounds on Si or Ge. On Ge, counting a later comparison, six of the seven contacts that were calculated under 0.35 eV measure 0.49 to 0.60. The ordered alloys, InAs, GaSb, AlSb, AlP, BP, BAs, BeTe, CdSe, the polar faces of CdS, compound contacts on any of these but Si and Ge, hole barriers, interface energies and the effect of changing the face are unchecked.", "properties": {"electron barrier": {"bar": "missed, with an error in a change of 0.42 eV, against a bar of 0.40 and 1.50 for predicting no change, once two partly finished cases are counted", "least_change_taken_as_resolved": "0.45 eV"}}, "failed": {"a barrier's change between two contacts on one III–V crystal": "an error in a change of 0.22 eV, against a bar of 0.40 and 0.17 for predicting no change", "a barrier's change between two nitrides or other such compounds on Si or Ge": "an error in a change of 0.36 eV, against a bar of 0.40 and 0.26 for predicting no change"}}, "notes": ["arsenic's chemical potential is against its layers as r²SCAN relaxed them, which lie much further apart than in grey arsenic", "every interface is clean and at 0 K; the search lets the outer 3 to 4 Å of each crystal mix, which for a reactive metal can take up most or all of the contact, as that may be only 11 Å thick", "the search is short and can miss the lowest arrangement, and the barriers have no image lowering or band bending", "the k-mesh is shifted to leave out the zone's centre, so states at a band's very edge aren't sampled; a negative barrier means that the Fermi level lies in the band, and its size is rough", "VASP supplied the band edges' small steps from the k-mesh to the true extrema, and the spin–orbit shift"], "caution": "Some of these results are doubtful; see the notes after them.", "electron_barrier_eV": 0.49, "hole_barrier_eV": 0.73, "hse06_band_gap_eV": 1.23, "interface_energy_J_per_m2": 0.23, "interface_energy_with_no_reservoir_J_per_m2": 1.44, "values_are": "means over the cells", "cells_without_a_result": 0, "barrier_standard_error_eV": 0.18, "barrier_standard_error_is": "from the difference between a cell's two interfaces", "chemical_potentials_against_the_elements_eV": {"Ga": -0.45, "As": -0.45, "Zr": -0.7, "Si": -1.17}, "cells": [{"contact_face": "(10-10)", "contact_strains_percent": [6.4, 1.8], "area_angstrom2": 96.5, "formula": "As55Ga48Si16Zr43", "electron_barrier_eV": 0.49, "hole_barrier_eV": 0.73, "interface_energy_J_per_m2": 0.23, "rough_electron_barriers_at_the_semiconductors_upper_and_lower_faces_from_the_field_in_its_middle_eV": [0.31, 0.67], "k_mesh": [6, 2, 1], "largest_force_eV_per_angstrom": 0.096, "relaxation_settled": true, "thickest_mixed_layer_angstrom": 2.4, "contact_atoms": 59, "contact_atoms_over_3.6_angstrom_from_the_semiconductors": 32, "structure_from_the_learned_potential": {"lattice_angstrom": [[4.01, 4.01, 0.0], [-12.029, 12.029, 0.0], [3.942, -4.587, 36.742]], "species": ["Zr", "Zr", "Zr", "Zr", "Si", "Si", "Si", "Si", "Zr", "Zr", "Zr", "Zr", "Zr", "Zr", "As", "As", "Zr", "Zr", "As", "As", "As", "As", "Ga", "Ga", "Zr", "Zr", "Ga", "Ga", "Ga", "Ga", "As", "As", "As", "As", "As", "As", "Ga", "Ga", "Ga", "Ga", "Ga", "Ga", "As", "As", "As", "As", "As", "As", "Ga", "Ga", "Ga", "Ga", "Ga", "Ga", "As", "As", "As", "As", "As", "As", "Ga", "Ga", "Ga", "Ga", "Ga", "Ga", "As", "As", "As", "As", "As", "As", "Ga", "Ga", "Ga", "Ga", "Ga", "Ga", "As", "As", "As", "As", "As", "As", "Ga", "Ga", "Ga", "Ga", "Ga", "Ga", "As", "As", "As", "As", "As", "As", "Ga", "Ga", "Ga", "Ga", "Ga", "Ga", "As", "As", "As", "As", "As", "As", "Ga", "Ga", "Ga", "Ga", "Zr", "Ga", "Ga", "As", "As", "As", "As", "As", "As", "Zr", "As", "Zr", "Zr", "Zr", "Zr", "Zr", "Zr", "Zr", "Si", "Si", "Si", "Zr", "Zr", "Si", "Zr", "Zr", "Zr", "Zr", "Zr", "Zr", "Zr", "Zr", "Zr", "Zr", "Si", "Si", "Si", "Si", "Si", "Si", "Si", "Si", "Zr", "Zr", "Zr", "Zr", "Zr", "Zr", "Zr", "Zr"], "cartesian_positions_angstrom": [[-1.656, 5.597, -15.098], [-6.351, 6.376, -15.08], [-7.646, 11.632, -14.945], [3.616, 4.378, -14.972], [-0.344, 8.322, -15.015], [-3.65, 7.666, -15.008], [-10.308, 10.336, -14.835], [-9.752, 13.694, -14.84], [-5.232, 9.421, -13.556], [1.218, 6.568, -13.558], [0.804, 3.086, -12.943], [-8.828, 8.903, -12.942], [-8.025, 14.02, -12.588], [-1.999, 7.998, -12.667], [-1.267, 4.9, -12.618], [-6.759, 7.077, -12.604], [-10.03, 12.014, -12.51], [-4.004, 5.994, -12.479], [-7.192, 11.226, -12.392], [3.18, 4.774, -12.409], [-4.157, 8.624, -11.214], [0.151, 7.369, -11.207], [0.124, 4.182, -10.353], [-4.131, 11.862, -10.338], [-1.799, 2.017, -10.304], [-6.193, 9.992, -10.293], [-9.517, 14.047, -10.145], [-6.539, 13.994, -10.141], [-5.469, 5.891, -10.034], [-2.541, 6.122, -10.027], [-10.026, 12.021, -8.71], [-6.154, 7.909, -8.565], [-1.859, 4.096, -8.568], [2.135, 3.957, -8.534], [-6.142, 12.064, -8.525], [-2.006, 8.016, -8.525], [-8.14, 12.016, -7.108], [-11.912, 12.037, -7.11], [0.102, 4.008, -7.073], [-0.013, 7.988, -7.101], [-3.996, 8.044, -7.1], [-4.11, 12.024, -7.069], [-8.035, 10.023, -5.673], [-8.02, 14.031, -5.689], [-4.009, 6.011, -5.704], [-4.049, 10.022, -5.669], [0.017, 2.001, -5.673], [0.04, 6.01, -5.672], [-6.015, 6.015, -4.253], [-6.015, 10.024, -4.253], [-2.005, 2.005, -4.253], [-2.005, 6.015, -4.253], [-10.024, 10.024, -4.253], [-10.024, 14.034, -4.253], [-6.015, 8.019, -2.835], [-6.015, 12.029, -2.835], [-2.005, 4.01, -2.835], [-2.005, 8.019, -2.835], [-10.024, 12.029, -2.835], [2.005, 4.01, -2.835], [-4.01, 4.01, -1.418], [-4.01, 8.019, -1.418], [0.0, 0.0, -1.418], [0.0, 4.01, -1.418], [-8.019, 8.019, -1.418], [-8.019, 12.029, -1.418], [-4.01, 6.015, 0.0], [-4.01, 10.024, 0.0], [0.0, 2.005, 0.0], [0.0, 6.015, 0.0], [-8.019, 10.024, 0.0], [-8.019, 14.034, 0.0], [-2.005, 2.005, 1.418], [-2.005, 6.015, 1.418], [-10.024, 10.024, 1.418], [2.005, 2.005, 1.418], [-6.015, 6.015, 1.418], [-6.015, 10.024, 1.418], [-2.005, 4.01, 2.835], [-2.005, 8.019, 2.835], [-10.024, 12.029, 2.835], [2.005, 4.01, 2.835], [-6.015, 8.019, 2.835], [-6.015, 12.029, 2.835], [0.0, 0.0, 4.253], [0.0, 4.01, 4.253], [-8.019, 8.019, 4.253], [-8.019, 12.029, 4.253], [-4.01, 4.01, 4.253], [-4.01, 8.019, 4.253], [-0.018, 1.983, 5.676], [0.09, 6.044, 5.686], [-8.074, 10.0, 5.684], [-8.122, 13.99, 5.668], [-3.976, 6.072, 5.698], [-3.979, 10.031, 5.706], [-1.917, 6.127, 7.027], [-6.031, 10.13, 7.052], [-5.968, 6.121, 7.127], [-6.149, 13.86, 7.055], [2.075, 5.941, 7.17], [-10.11, 13.927, 7.147], [-1.822, 4.116, 8.399], [-10.16, 11.792, 8.487], [-1.947, 8.133, 8.605], [1.99, 3.88, 8.643], [-6.274, 8.259, 8.643], [-6.145, 11.944, 8.657], [-3.76, 4.26, 9.769], [-8.185, 11.075, 9.799], [-8.06, 15.248, 9.951], [-0.014, 4.248, 10.028], [-5.952, 6.248, 10.272], [-4.47, 9.049, 10.351], [-4.379, 12.416, 10.454], [-3.319, 6.488, 10.957], [-9.057, 13.152, 11.051], [0.84, 6.284, 11.068], [-0.234, 3.5, 12.412], [-6.171, 9.674, 12.423], [-7.869, 15.579, 12.424], [-8.949, 10.512, 12.561], [-2.135, 9.201, 12.687], [-6.964, 12.496, 12.694], [-1.298, 6.393, 12.836], [-3.33, 4.402, 12.844], [-3.86, 11.319, 13.127], [2.064, 5.272, 13.282], [-4.49, 7.572, 13.359], [-10.21, 13.778, 13.331], [-5.279, 12.811, 14.93], [-8.693, 12.154, 14.921], [0.548, 6.692, 15.019], [-7.378, 14.844, 14.961], [-0.789, 4.042, 15.002], [-2.91, 6.099, 15.073], [-6.632, 10.058, 15.052], [-1.557, 8.786, 15.183], [2.164, 5.153, 16.618], [-3.798, 11.192, 16.691], [-10.303, 13.678, 16.615], [-4.37, 7.668, 16.782], [-9.044, 10.445, 17.25], [-3.121, 4.392, 17.304], [-7.032, 12.449, 17.232], [-1.122, 6.397, 17.303], [-7.902, 15.28, 17.557], [-1.926, 9.24, 17.783], [-0.244, 3.56, 17.58], [-6.243, 9.63, 17.704], [1.091, 6.229, 19.084], [-4.898, 12.273, 19.132], [-9.228, 12.612, 19.057], [-3.264, 6.573, 19.184], [-0.06, 1.398, 19.408], [-6.096, 7.435, 19.568], [1.944, 3.405, 19.402], [-4.092, 9.436, 19.598], [-6.858, 14.219, 20.0], [-0.805, 8.128, 20.214], [-1.288, 4.624, 20.029], [-7.353, 10.721, 20.168]]}, "structure_relaxed_in_r2scan": {"lattice_angstrom": [[4.01, 4.01, 0.0], [-12.029, 12.029, 0.0], [3.948, -4.598, 36.694]], "species": ["Zr", "Zr", "Zr", "Zr", "Si", "Si", "Si", "Si", "Zr", "Zr", "Zr", "Zr", "Zr", "Zr", "As", "As", "Zr", "Zr", "As", "As", "As", "As", "Ga", "Ga", "Zr", "Zr", "Ga", "Ga", "Ga", "Ga", "As", "As", "As", "As", "As", "As", "Ga", "Ga", "Ga", "Ga", "Ga", "Ga", "As", "As", "As", "As", "As", "As", "Ga", "Ga", "Ga", "Ga", "Ga", "Ga", "As", "As", "As", "As", "As", "As", "Ga", "Ga", "Ga", "Ga", "Ga", "Ga", "As", "As", "As", "As", "As", "As", "Ga", "Ga", "Ga", "Ga", "Ga", "Ga", "As", "As", "As", "As", "As", "As", "Ga", "Ga", "Ga", "Ga", "Ga", "Ga", "As", "As", "As", "As", "As", "As", "Ga", "Ga", "Ga", "Ga", "Ga", "Ga", "As", "As", "As", "As", "As", "As", "Ga", "Ga", "Ga", "Ga", "Zr", "Ga", "Ga", "As", "As", "As", "As", "As", "As", "Zr", "As", "Zr", "Zr", "Zr", "Zr", "Zr", "Zr", "Zr", "Si", "Si", "Si", "Zr", "Zr", "Si", "Zr", "Zr", "Zr", "Zr", "Zr", "Zr", "Zr", "Zr", "Zr", "Zr", "Si", "Si", "Si", "Si", "Si", "Si", "Si", "Si", "Zr", "Zr", "Zr", "Zr", "Zr", "Zr", "Zr", "Zr"], "cartesian_positions_angstrom": [[-1.624, 5.584, -15.108], [-6.367, 6.396, -15.083], [-7.667, 11.67, -14.921], [3.639, 4.361, -14.958], [-0.346, 8.341, -15.028], [-3.641, 7.657, -15.018], [-10.307, 10.315, -14.793], [-9.756, 13.731, -14.8], [-5.234, 9.42, -13.568], [1.236, 6.594, -13.577], [0.756, 3.093, -12.876], [-8.78, 8.918, -12.87], [-8.027, 14.031, -12.52], [-1.998, 8.001, -12.66], [-1.254, 4.929, -12.642], [-6.762, 7.085, -12.633], [-10.033, 12.026, -12.476], [-4.005, 6.0, -12.492], [-7.19, 11.246, -12.37], [3.173, 4.779, -12.397], [-4.18, 8.626, -11.21], [0.185, 7.386, -11.214], [0.062, 4.217, -10.426], [-4.071, 11.816, -10.417], [-1.823, 1.975, -10.242], [-6.182, 10.03, -10.235], [-9.569, 14.061, -10.11], [-6.484, 13.995, -10.11], [-5.559, 5.866, -10.084], [-2.467, 6.143, -10.078], [-10.026, 12.024, -8.662], [-6.174, 7.891, -8.569], [-1.844, 4.118, -8.575], [2.113, 3.951, -8.479], [-6.125, 12.076, -8.481], [-2.004, 8.011, -8.502], [-8.124, 12.021, -7.097], [-11.927, 12.032, -7.097], [0.092, 4.004, -7.058], [0.011, 7.993, -7.117], [-4.019, 8.039, -7.115], [-4.104, 12.03, -7.057], [-8.033, 10.031, -5.657], [-8.02, 14.032, -5.668], [-4.01, 6.012, -5.701], [-4.046, 10.015, -5.662], [0.013, 1.994, -5.657], [0.036, 6.019, -5.663], [-6.015, 6.015, -4.253], [-6.015, 10.024, -4.253], [-2.005, 2.005, -4.253], [-2.005, 6.015, -4.253], [-10.024, 10.024, -4.253], [-10.024, 14.034, -4.253], [-6.015, 8.019, -2.835], [-6.015, 12.029, -2.835], [-2.005, 4.01, -2.835], [-2.005, 8.019, -2.835], [-10.024, 12.029, -2.835], [2.005, 4.01, -2.835], [-4.01, 4.01, -1.418], [-4.01, 8.019, -1.418], [0.0, 0.0, -1.418], [0.0, 4.01, -1.418], [-8.019, 8.019, -1.418], [-8.019, 12.029, -1.418], [-4.01, 6.015, 0.0], [-4.01, 10.024, 0.0], [0.0, 2.005, 0.0], [0.0, 6.015, 0.0], [-8.019, 10.024, 0.0], [-8.019, 14.034, 0.0], [-2.005, 2.005, 1.418], [-2.005, 6.015, 1.418], [-10.024, 10.024, 1.418], [2.005, 2.005, 1.418], [-6.015, 6.015, 1.418], [-6.015, 10.024, 1.418], [-2.005, 4.01, 2.835], [-2.005, 8.019, 2.835], [-10.024, 12.029, 2.835], [2.005, 4.01, 2.835], [-6.015, 8.019, 2.835], [-6.015, 12.029, 2.835], [0.0, 0.0, 4.253], [0.0, 4.01, 4.253], [-8.019, 8.019, 4.253], [-8.019, 12.029, 4.253], [-4.01, 4.01, 4.253], [-4.01, 8.019, 4.253], [-0.009, 1.986, 5.678], [0.083, 6.042, 5.683], [-8.061, 10.005, 5.678], [-8.124, 13.994, 5.648], [-3.957, 6.059, 5.678], [-3.976, 10.028, 5.69], [-1.918, 6.134, 7.049], [-6.016, 10.127, 7.059], [-5.945, 6.117, 7.095], [-6.143, 13.854, 7.034], [2.066, 5.952, 7.163], [-10.095, 13.925, 7.149], [-1.814, 4.114, 8.405], [-10.183, 11.788, 8.45], [-1.93, 8.151, 8.58], [1.998, 3.888, 8.621], [-6.25, 8.199, 8.568], [-6.148, 11.96, 8.639], [-3.767, 4.284, 9.762], [-8.211, 11.091, 9.762], [-8.072, 15.245, 9.972], [0.012, 4.273, 10.039], [-6.065, 6.25, 10.268], [-4.55, 9.051, 10.422], [-4.368, 12.409, 10.426], [-3.385, 6.524, 10.984], [-9.076, 13.135, 11.033], [0.929, 6.291, 11.096], [-0.222, 3.552, 12.413], [-6.18, 9.721, 12.426], [-7.788, 15.597, 12.408], [-8.925, 10.514, 12.559], [-2.138, 9.22, 12.7], [-6.941, 12.504, 12.648], [-1.31, 6.368, 12.8], [-3.354, 4.401, 12.814], [-3.808, 11.355, 13.044], [2.158, 5.245, 13.301], [-4.527, 7.623, 13.408], [-10.233, 13.83, 13.3], [-5.272, 12.81, 14.899], [-8.685, 12.176, 14.896], [0.547, 6.699, 15.01], [-7.358, 14.853, 14.935], [-0.787, 4.037, 14.981], [-2.906, 6.09, 15.065], [-6.618, 10.062, 15.053], [-1.567, 8.781, 15.177], [2.195, 5.134, 16.573], [-3.783, 11.174, 16.66], [-10.315, 13.729, 16.565], [-4.37, 7.67, 16.769], [-9.02, 10.437, 17.208], [-3.122, 4.39, 17.284], [-7.012, 12.452, 17.194], [-1.12, 6.382, 17.28], [-7.866, 15.275, 17.538], [-1.902, 9.217, 17.802], [-0.264, 3.575, 17.57], [-6.241, 9.641, 17.703], [1.12, 6.206, 19.025], [-4.881, 12.262, 19.103], [-9.237, 12.623, 18.983], [-3.262, 6.578, 19.172], [-0.05, 1.398, 19.356], [-6.089, 7.432, 19.576], [1.955, 3.402, 19.342], [-4.091, 9.435, 19.592], [-6.838, 14.203, 19.977], [-0.767, 8.102, 20.241], [-1.292, 4.641, 20.019], [-7.371, 10.739, 20.181]]}}], "notes_on_the_results": {"notes": ["in cell 1 the two interfaces together are rich in the semiconductor's anions, as the search could choose among a face's endings and add atoms; a real contact with fewer to draw on could have another barrier", "in its cell the two crystals have mixed, so the interface isn't abrupt: the barrier there is that of the mixed layer found, and not of the contact's own crystal and face, and the interface energy includes the heat of that reaction, as far as this thin cell and short search let it go", "the search could add or remove atoms at the chemical potentials given, as if from a reservoir, and the interface energy includes what that gained; had the two crystals been their only source, with pure elements left over, the same cells would give 1.44 J/m², or less if those elements reacted in turn", "the calculated gap is 0.2 to 0.4 eV narrower than the measured one"]}, "run_times": ["structure search with the learned potential PET-MAD (162 atoms): 591 s on 16 vCPUs (Intel Xeon).", "r²SCAN relaxation in our DFT code (162 atoms): 402 s on 16 vCPUs (AMD EPYC).", "r²SCAN single point in our DFT code (162 atoms): 843 s on 60 vCPUs (AMD EPYC)."]}